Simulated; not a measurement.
{"formula": "AgSe3I", "space_group": "Pmna", "property": "electric field gradients and quadrupole couplings", "method": {"name": "r²SCAN+rVV10", "program": "dft", "known_error": "In our tests on 74 crystals, 83 quadrupole couplings of various elements lay typically 10% from the measured ones, and within 25% four times in five, though small ones can be far off."}, "notes": ["The gradients are for atoms at rest. Vzz is the tensor's principal value of largest size. A coupling is the size of eQVzz/h, for the isotope's tabulated quadrupole moment Q (Stone, IAEA, INDC(NDS)-0833, 2021). A site's number counts its element's sites in the structure's order.", "Spin–orbit coupling is left out, which can move the gradients at and beside I. In our tests it moved some heavy elements' by next to nothing, and Bi's in Bi₂Se₃ by over half.", "The remaining notes are on the crystal's structure and ground state.", "r²SCAN+rVV10 puts Cu's and Ag's filled d levels too high, so such a compound's gap is typically 0.6 to 1.1 eV too narrow, and can close."], "caution": "Some of these results are doubtful; see the notes after them.", "values": {"sites": {"Ag": {"Vzz_1e21_V_per_m2": 2.12, "asymmetry": 0.88}, "Se1": {"Vzz_1e21_V_per_m2": -66.6, "asymmetry": 0.23}, "Se2": {"Vzz_1e21_V_per_m2": -50.8, "asymmetry": 0.31}, "I": {"Vzz_1e21_V_per_m2": 24.1, "asymmetry": 0.63, "Vzz_axis": "at 29° to its shortest bond (to Ag)", "isotope": "127I", "quadrupole_coupling_size_MHz": 401, "highest_NQR_line_MHz": 113}}}, "structure": {"cell": {"a": 14.941, "b": 4.618, "c": 8.26}, "sites": [["Ag", "4g", 0.25, 0.3061, 0.25], ["Se", "4h", 0, 0.3992, 0.2376], ["Se", "8i", 0.1194, 0.3698, 0.6263], ["I", "4e", 0.162, 0, 0]], "relaxed_in": "r²SCAN+rVV10", "starting_structure": "a calculated one from the Materials Project"}, "ground_state": {"method": "r²SCAN+rVV10", "program": "dft", "energy_above_hull_meV_per_atom": 0, "magnetic_order": "none"}, "notes_on_the_results": {"notes": ["By Löwdin's projections, I's p orbital along the axis of Vzz holds 1.74 electrons, and the two across it 1.86 each on average. These counts move charge from anions to cations, so they compare only between sites with like neighbours, and to about 0.03 electron. In our tests an imbalance of under 0.2 electron followed the gradient poorly.", "Where the asymmetry is near 1, Vzz's sign and axis say little."]}, "run_times": {"this_property": ["r²SCAN+rVV10 single point with electric field gradients (20 atoms, 72 k-points): 32 s on 16 vCPUs (AMD EPYC).", "r²SCAN+rVV10 single point (20 atoms, 72 k-points): 28 s on 16 vCPUs (AMD EPYC).", "Together these used 16 vCPU-minutes."]}}